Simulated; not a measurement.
{"title": "H* + H* → H₂(g), at neighbouring atoms of two dimers in one row (Ge–H and Ge–H) on H-covered Ge(001)-2×1, with one C atom as the first atom's partner in its dimer", "sort": "recombinative desorption", "process": "epitaxy on Ge from the vapour, or its doping, pretreatment or contamination", "equation": "H* + H* → H₂(g)", "surface": "H-covered Ge(001)-2×1, with one C atom as the first atom's partner in its dimer: rows of dimers, eight to a cell. Each dangling bond bears H. The site is neighbouring atoms of two dimers in one row (Ge and Ge), which each bear H. In the equation, * marks a group on the surface.", "series": [{"series": "recombinative desorption, as the crystal changes (reaction: H* + H* → H₂(g); face: (001)-2×1; cover of the other sites: H; site: neighbouring atoms of two dimers in one row; a guest atom: with one C atom as the first atom's partner in its dimer)", "what_changes": "the crystal", "here": "Ge, at neighbouring atoms of two dimers in one row (Ge–H and Ge–H)"}, {"series": "recombinative desorption, as a guest atom changes (reaction: H* + H* → H₂(g); crystal: Ge; face: (001)-2×1; cover of the other sites: H; at neighbouring atoms of two dimers in one row (Ge–H and Ge–H))", "what_changes": "a guest atom", "here": "with one C atom as the first atom's partner in its dimer"}, {"series": "recombinative desorption, as the cover of the other sites changes (reaction: H* + H* → H₂(g); crystal: Ge; face: (001)-2×1; a guest atom: with one C atom as the first atom's partner in its dimer; at neighbouring atoms of two dimers in one row (Ge–H and Ge–H))", "what_changes": "the cover of the other sites", "here": "H"}, {"series": "recombinative desorption, as the reaction changes (crystal: Ge; face: (001)-2×1; cover of the other sites: H; site: neighbouring atoms of two dimers in one row; a guest atom: with one C atom as the first atom's partner in its dimer)", "what_changes": "the reaction", "here": "H* + H* → H₂(g), at neighbouring atoms of two dimers in one row (Ge–H and Ge–H)"}], "method": {"slab": "The slab has 7 atomic layers, and was built at the bulk's r²SCAN+rVV10 lattice constants. Its lowest two layers are held, as is the underside's ending of H. The top's reconstruction and cover were chosen, and weren't tested against others. For this record DFT relaxed all but the 64 held atoms of the slab's 160 (Ge₁₁₁CH₄₈), in a periodic cell of 16.00 by 16.00 Å at 90° (2.56 nm²) that is 25 Å high.", "dft": "Plane-wave PAW DFT in our DFT code, with a cutoff of 510 eV (around which the plane waves fade out), the single k-point (0.25, 0.25), Gaussian smearing of 0.02 eV and a dipole correction. Each gas is one molecule in a box, at the same cutoff. Structures were converged on r²SCAN+rVV10's own forces, to 0.03 eV/Å unless a doubt says otherwise, by our optimiser, in which a learned potential only chooses the next point. Each energy is then a single point with a search for lower electronic states, magnetic ones included. The values in HSE06-D3(BJ), rev-vdW-DF2 and RPBE are such single points on r²SCAN+rVV10's structures, and not those methods' own minima or saddles. RPBE has no dispersion term, so can put a state that dispersion binds, as it does a large adsorbed molecule, far too high.", "search": "Paths were searched with the potential PET-MAD (PET-MAD-S 1.6, learned from r²SCAN without spin), with D3(BJ) added. From 1 choice of reacting atoms it relaxed 95 poses with the bonds half made, tried to climb from 1 of them to saddles, and drove the bonds from 10 other starts, and found 11 paths, repeats included. One of the lowest paths was then tried in DFT. Each saddle has a negative curvature in DFT, and was followed down on both sides. A lower path, or another reaction altogether, may exist.", "clusters": "A value “on a cluster” is the slab's in HSE06-D3(BJ), plus the named method's less HSE06-D3(BJ)'s on CH16Ge8, which is cut from each structure around the reacting atoms, with H on its 12 cut bonds. A gas is its own cluster. Those runs are our DFT code's, all-electron and scalar-relativistic, with the functionals in x2c-TZVPPall with added diffuse functions, and with no counterpoise correction. Whatever the cluster leaves out, such as most of a molecule's binding by dispersion, stays the hybrid's. As a test of the cut, the change from r²SCAN+rVV10 to HSE06-D3(BJ) in the barrier differs by 0.00 eV between cluster and slab, or 0% of that value.", "zero_point_terms": "They are harmonic, from the vibrations of 11 atoms at and around the reacting bonds, with all the others held. Each is for r²SCAN+rVV10's own states, and needn't suit a method whose value is between others."}, "known_errors": ["This sort of step missed our check against measurements. Against 6 measured barriers to the desorption of H₂ from Si, Ge and diamond, and of HCl and HBr from Ge, with zero-point terms added and the lowest of our mechanisms for each, r²SCAN+rVV10 was off by 0.33 eV on average (15% of their mean size), and too high in 4. On the same structures the error was 0.34 eV (15%) in HSE06-D3(BJ), 0.43 eV (19%) in rev-vdW-DF2, 0.49 eV (21%) in RPBE. Of 8 differences over 0.3 eV between those cases, r²SCAN+rVV10 had the right sign in 8, and was off by 0.63 eV (39%) on average. Most of the references rest on desorption peaks with an assumed prefactor, and are uncertain by about 15%. The largest misses, on diamond, are each for one mechanism. ", "In 94 random steps of this kind, a second search with two to four times the tries found a path more than 0.1 eV lower, or one with no barrier, in 6, where barriers averaged 1.0 eV. Six slower ones hadn't ended, and neither search can find a mechanism that wasn't among its routes.", "On our structures, mostly of non-metals, VASP's single points repeated 133 of r²SCAN+rVV10's barriers to 0.008 eV on average (1% of their mean size), and 159 reaction energies to 0.012 eV (1%). A finer k-mesh moved such values by under 0.01 eV on average (under 1%), and by 0.17 eV at most.", "Energies are electronic ones, extrapolated to no smearing, with no zero-point, thermal or entropy terms and no spin–orbit coupling. They hold for this slab and coverage, and the slab's size wasn't varied for this case."], "reacting_bonds": {"site_and_mechanism": "the two groups join and leave", "bonds_to_form": ["H159–H160"], "bonds_to_break": ["Ge11–H159", "Ge15–H160"]}, "outcome": "One saddle was found on the path.", "values": [{"quantity": "barrier", "definition": "The energy of the saddle less that of the surface before the step.", "eV": {"r²SCAN+rVV10": 1.67, "HSE06-D3(BJ)": 1.77, "rev-vdW-DF2": 1.36, "RPBE": 1.42, "ωB97M-V on a cluster": 2.25}, "agreement": "The slab's 3 methods with dispersion span 0.41 eV, or 25% of r²SCAN+rVV10's value.", "zero_point_term_to_add_eV": {"r²SCAN+rVV10": -0.09}}, {"quantity": "reverse barrier", "definition": "The energy of the saddle less that of the path's end.", "eV": {"r²SCAN+rVV10": 0.13, "HSE06-D3(BJ)": 0.21, "rev-vdW-DF2": 0.28, "RPBE": 0.37, "ωB97M-V on a cluster": 0.56}, "agreement": "The slab's 3 methods with dispersion span 0.15 eV, or 115% of r²SCAN+rVV10's value.", "zero_point_term_to_add_eV": {"r²SCAN+rVV10": 0.0}}, {"quantity": "reaction energy", "definition": "The energy of the products apart less that of the surface before the step. It's negative where the step releases energy. The surface after is the lowest of 3 relaxed forms.", "eV": {"r²SCAN+rVV10": 1.62, "HSE06-D3(BJ)": 1.67, "rev-vdW-DF2": 1.14, "RPBE": 1.02, "ωB97M-V on a cluster": 1.78}, "agreement": "The slab's 3 methods with dispersion agree on the sign, and span 0.53 eV, or 33% of r²SCAN+rVV10's value. RPBE, without dispersion, has the same sign as r²SCAN+rVV10.", "zero_point_term_to_add_eV": {"r²SCAN+rVV10": -0.15}}, {"quantity": "reaction energy before anything leaves", "definition": "The energy of the path's end less that of the surface before the step.", "eV": {"r²SCAN+rVV10": 1.54, "HSE06-D3(BJ)": 1.56, "rev-vdW-DF2": 1.08, "RPBE": 1.05, "ωB97M-V on a cluster": 1.69}, "agreement": "The slab's 3 methods with dispersion agree on the sign, and span 0.48 eV, or 31% of r²SCAN+rVV10's value. RPBE, without dispersion, has the same sign as r²SCAN+rVV10.", "zero_point_term_to_add_eV": {"r²SCAN+rVV10": -0.09}}, {"quantity": "desorption energy of what leaves", "definition": "The energy of the products apart less that of the path's end. It includes the surface's relaxation afterwards, and no barrier to it was searched for.", "eV": {"r²SCAN+rVV10": 0.08, "HSE06-D3(BJ)": 0.11, "rev-vdW-DF2": 0.06, "RPBE": -0.03, "ωB97M-V on a cluster": 0.08}, "agreement": "The slab's 3 methods with dispersion agree on the sign, and span 0.05 eV.", "zero_point_term_to_add_eV": {"r²SCAN+rVV10": -0.06}}], "rate_constants": {"about": "log₁₀ of rates in s⁻¹ over one saddle at one site, by harmonic transition-state theory. Each takes its method's energies, and r²SCAN+rVV10's quantum vibrations of the atoms that the zero-point terms cover, with those under 50 cm⁻¹ raised to that. The spread is that of the methods with dispersion. It isn't the whole error, since tunnelling, other paths, anharmonic motion and the other atoms' entropy are left out. None is given where a barrier is too low for the theory, or from a molecule that the method binds by under 3kT. They haven't been checked against measurements, and aren't rates of growth or etching.", "tables": [{"of": "From the surface before the step over the saddle.", "rates": [{"celsius": 300, "log10_per_second": {"r²SCAN+rVV10": -1.0, "HSE06-D3(BJ)": -1.9, "rev-vdW-DF2": 1.8, "RPBE": 1.2, "ωB97M-V on a cluster": -6.1}, "spread_in_decades": 7.9}, {"celsius": 400, "log10_per_second": {"r²SCAN+rVV10": 1.2, "HSE06-D3(BJ)": 0.4, "rev-vdW-DF2": 3.5, "RPBE": 3.0, "ωB97M-V on a cluster": -3.2}, "spread_in_decades": 6.7}, {"celsius": 500, "log10_per_second": {"r²SCAN+rVV10": 2.7, "HSE06-D3(BJ)": 2.0, "rev-vdW-DF2": 4.8, "RPBE": 4.3, "ωB97M-V on a cluster": -1.1}, "spread_in_decades": 5.9}]}]}, "notes": ["HSE06-D3(BJ)'s values, and those on a cluster that build on them, are less sure, since the program warned of the saddle (dispersion reference change)."], "states": {"about": "All of these are r²SCAN+rVV10's, unless a key names another method. An atom's number is its place in the cell, and a bonded neighbour is any atom within about 1.3 times the sum of the covalent radii, which at a saddle can be a mere contact. Energies count from the surface before the step, with any arriving gas far away. An imaginary wavenumber is from DFT's curvature along a direction that the optimiser's model gave, so its size is a lower limit. Stiff vibrations are the harmonic ones above 1300 cm⁻¹, of the atoms around the reacting bonds alone. Bader's charges are left out where their basins were doubtful, and on a slab with covalent bonds between like atoms, where their signs can mislead. Löwdin's are on another scale, and are too positive by the electrons that their orbitals miss, as their mean shows. A slab's gap and edges are those of the whole thin slab at its k-points, surface states and underside included, so they aren't the material's own. Those points omit Γ, so they can overstate even the slab's gap, and serve only to compare states. Where a molecule has no bound empty level, its LUMO is a state of its box. The dipole is the whole cell's, and is positive where its positive end is on top.", "in_order": [{"state": "the surface before the step", "is": "a minimum", "energy_eV": 0.0, "lengths_Å": {"H159–H160": 4.01, "Ge11–H159": 1.54, "Ge15–H160": 1.54}, "stiff_vibrations_per_cm": [2038, 2043, 2052, 3041], "bonded_neighbours_Å": {"Ge11": "H159 1.54, C12 2.06, Ge23 2.47, Ge27 2.47", "Ge15": "H160 1.54, Ge27 2.44, Ge31 2.45, Ge16 2.49", "H159": "Ge11 1.54", "H160": "Ge15 1.54"}, "loewdin_charges_e": {"Ge11": 0.32, "Ge15": 0.09, "H159": -0.03, "H160": -0.02, "mean of all atoms": 0.03}, "gap_eV": {"r²SCAN+rVV10": 1.75, "HSE06-D3(BJ)": 2.15}, "band_edges_from_the_vacuum_eV": {"r²SCAN+rVV10": {"highest_filled": -5.08, "lowest_empty": -3.33}, "HSE06-D3(BJ)": {"highest_filled": -5.25, "lowest_empty": -3.11}}, "dipole_e_Å": 0.23}, {"state": "the path's start", "is": "a minimum", "energy_eV": 0.0, "lengths_Å": {"H159–H160": 3.99, "Ge11–H159": 1.54, "Ge15–H160": 1.54}}, {"state": "the saddle", "is": "a saddle", "energy_eV": 1.67, "lengths_Å": {"H159–H160": 0.92, "Ge11–H159": 1.97, "Ge15–H160": 1.96}, "angles_deg": {"Ge11–H159–H160": 136, "Ge15–H160–H159": 132}, "imaginary_wavenumber_per_cm": 128, "stiff_vibrations_per_cm": [1704, 2035, 3036], "bonded_neighbours_Å": {"Ge11": "C12 2.09, Ge27 2.45, Ge23 2.53", "Ge15": "H160 1.96, Ge27 2.42, Ge16 2.51, Ge31 2.53", "H159": "H160 0.92", "H160": "H159 0.92, Ge15 1.96"}, "loewdin_charges_e": {"Ge11": 0.26, "Ge15": 0.0, "H159": 0.0, "H160": 0.02, "mean of all atoms": 0.03}, "gap_eV": {"r²SCAN+rVV10": 1.25, "HSE06-D3(BJ)": 1.59}, "dipole_e_Å": 0.2}, {"state": "the path's end", "is": "a minimum", "energy_eV": 1.54, "lengths_Å": {"H159–H160": 0.75, "Ge11–H159": 3.07, "Ge15–H160": 3.07}, "stiff_vibrations_per_cm": [2015, 3027, 4319], "bonded_neighbours_Å": {"Ge11": "C12 2.05, Ge27 2.45, Ge23 2.46", "Ge15": "Ge27 2.49, Ge31 2.53, Ge16 2.57", "H159": "H160 0.75", "H160": "H159 0.75"}, "loewdin_charges_e": {"Ge11": 0.42, "Ge15": -0.12, "H159": 0.03, "H160": 0.04, "mean of all atoms": 0.03}, "gap_eV": {"r²SCAN+rVV10": 1.0, "HSE06-D3(BJ)": 1.34}, "dipole_e_Å": 0.18}, {"state": "the surface after the step", "is": "a minimum", "stiff_vibrations_per_cm": [2014, 3027], "bonded_neighbours_Å": {"Ge11": "C12 2.05, Ge27 2.45, Ge23 2.46", "Ge15": "Ge27 2.50, Ge31 2.53, Ge16 2.57"}, "loewdin_charges_e": {"Ge11": 0.42, "Ge15": -0.1, "mean of all atoms": 0.03}, "gap_eV": {"r²SCAN+rVV10": 0.92, "HSE06-D3(BJ)": 1.26}, "band_edges_from_the_vacuum_eV": {"r²SCAN+rVV10": {"highest_filled": -5.03, "lowest_empty": -4.11}, "HSE06-D3(BJ)": {"highest_filled": -5.16, "lowest_empty": -3.89}}, "dipole_e_Å": 0.16}, {"state": "the leaving gas", "is": "a molecule of H₂", "lengths_Å": {"H159–H160": 0.74}, "stiff_vibrations_per_cm": [4429], "bonded_neighbours_Å": {"H159": "H160 0.74", "H160": "H159 0.74"}, "loewdin_charges_e": {"H159": 0.04, "H160": 0.04, "mean of all atoms": 0.04}, "homo_lumo_gap_eV": {"r²SCAN+rVV10": 10.91, "HSE06-D3(BJ)": 11.48}}]}, "structures": {"about": "Positions in Å of the reacting groups and the atoms that hold them, with the vacuum along +z. The slab is periodic in its plane, so two bonded atoms may be printed a cell apart. The minima and saddles are r²SCAN+rVV10's.", "the path's start": "Ge11 9.14 8.00 15.17; C12 11.19 8.00 14.92; Ge15 8.77 11.97 15.32; Ge16 11.26 11.85 15.32; Ge23 8.16 6.02 14.06; Ge27 8.17 9.98 14.05; Ge31 8.13 13.99 14.09; H159 8.92 8.01 16.69; H160 8.22 11.94 16.76", "the saddle": "Ge11 9.14 8.15 15.13; C12 11.21 8.04 14.92; Ge15 8.77 11.80 15.39; Ge16 11.27 11.82 15.29; Ge23 8.15 6.05 14.14; Ge27 8.19 10.02 13.85; Ge31 8.11 13.93 14.19; H159 8.90 9.43 16.61; H160 8.74 10.34 16.69", "the path's end": "Ge11 9.14 8.10 14.76; C12 11.18 8.02 14.87; Ge15 8.64 12.01 15.78; Ge16 11.17 11.86 15.38; Ge23 8.14 5.98 14.01; Ge27 8.15 10.23 14.10; Ge31 8.15 13.89 14.15; H159 9.21 8.83 17.74; H160 9.05 9.53 17.54"}, "run_times": ["relaxations with the learned potential PET-MAD and D3(BJ) (160 atoms): 50 s on 8 vCPUs (AMD EPYC).", "search for the step's paths with the learned potential PET-MAD and D3(BJ) (160 atoms): 1,130 s on 16 vCPUs (AMD EPYC).", "r²SCAN+rVV10 relaxation in our DFT code, with the learned potential PET-MAD choosing the steps, 6 runs (158 to 160 atoms): 139 to 556 s each on 16 vCPUs (AMD EPYC).", "r²SCAN+rVV10 single point in our DFT code, with a search for lower electronic states, 9 runs (158 to 160 atoms): 360 to 1,232 s each on 16 vCPUs (AMD EPYC, AMD EPYC 9755).", "r²SCAN+rVV10 search for saddles and their ends in our DFT code, with the learned potential PET-MAD choosing the steps (160 atoms): 3,878 s on 16 vCPUs (AMD EPYC).", "r²SCAN+rVV10 relaxation of a molecule in our DFT code, with the learned potential PET-MAD choosing the steps (2 atoms): 35 s on 8 vCPUs (Intel Xeon).", "r²SCAN+rVV10 single point of a molecule in our DFT code, with a search for lower electronic states (2 atoms): 25 s on 8 vCPUs (AMD EPYC).", "rev-vdW-DF2 single point of a molecule in our DFT code, with a search for lower electronic states (2 atoms): 12 s on 8 vCPUs (AMD EPYC).", "RPBE single point of a molecule in our DFT code, with a search for lower electronic states (2 atoms): 7 s on 8 vCPUs (AMD EPYC).", "HSE06-D3(BJ) single point of a molecule in our DFT code, with a search for lower electronic states (2 atoms): 11 s on 8 vCPUs (AMD EPYC).", "rev-vdW-DF2 single point in our DFT code, with a search for lower electronic states (160 atoms): 272 s on 16 vCPUs (AMD EPYC).", "RPBE single point in our DFT code, with a search for lower electronic states (160 atoms): 219 s on 16 vCPUs (AMD EPYC).", "HSE06-D3(BJ) single point in our DFT code, with a search for lower electronic states (160 atoms): 37 s on one H200.", "rev-vdW-DF2 single points on 3 structures in our DFT code, with a search for lower electronic states (160 atoms): 1,096 s on 16 vCPUs (Intel Xeon).", "RPBE single points on 3 structures in our DFT code, with a search for lower electronic states (160 atoms): 756 s on 16 vCPUs (AMD EPYC).", "HSE06-D3(BJ) single points on 3 structures in our DFT code, with a search for lower electronic states (160 atoms): 105 s on one H200.", "r²SCAN+rVV10 force constants by finite differences in our DFT code, 4 runs (158 to 160 atoms): 1,814 to 2,625 s each on 16 vCPUs (AMD EPYC, Intel Xeon).", "r²SCAN+rVV10 force constants by finite differences in our DFT code (2 atoms): 26 s on 8 vCPUs (AMD EPYC).", "single points of a molecule or a capped cluster in HSE06-D3(BJ), ωB97M-V, r²SCAN+rVV10, in a triple-zeta basis, in our DFT code, 5 runs (2 to 25 atoms): 10 to 94 s each on 8 vCPUs (AMD EPYC)."]}